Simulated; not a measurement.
{"formula": "Bi", "space_group": "R-3m", "property": "dilute substitutional solute", "of": {"solute": "La"}, "method": {"name": "r²SCAN+rVV10 supercell, relaxed in a fixed cell and corrected for its strain", "program": "dft", "known_error": "In pure non-magnetic metals, plain r²SCAN missed 22 measured heats of solution by 0.13 eV on average and up to 0.5, 32 changes of volume by 0.6 Å³ and up to 3.8, with transition metals' the worst, and 18 bindings with a vacancy by 0.07 eV and up to 0.2, and all three heats at saturation were 0.3 to 0.7 eV too high."}, "notes": ["One atom of La took the place of one of Bi in a supercell of 50 atoms that repeats every 12.0 Å, and the atoms were relaxed in the fixed cell.", "No site between the atoms was calculated. Each relaxation kept its starting symmetry, so a lower form with less would have been missed. Zero-point motion and the entropy of vibrations are left out.", "The values leave out spin–orbit coupling."], "values": {"replaces": "Bi", "heat_of_solution_from_its_element_eV": -1.25, "heat_of_solution_at_saturation_eV": 1.41, "change_of_volume_Å3_per_solute_atom": -4.3}, "structure": {"cell": {"a": 4.52, "c": 12.042}, "sites": [["Bi", "6c", 0, 0, 0.2336]], "relaxed_in": "r²SCAN+rVV10", "starting_structure": "a measured one from the Crystallography Open Database"}, "ground_state": {"method": "r²SCAN+rVV10", "program": "dft", "energy_above_hull_meV_per_atom": 0, "magnetic_order": "none"}, "notes_on_the_results": {"notes": ["Its heat of solution is −1.25 eV, counted from double hcp La (space group P6_3/mmc), so dissolving it gives off heat. At saturation the heat is 1.41 eV, with a chemical potential, counted from the element at 0 K, of −2.66 eV for La, in equilibrium with solid LaBi₂ from our own calculations. That heat depends on how stable solid LaBi₂ really is, for which only a predicted structure was used. The higher that is, the less dissolves.", "Relaxing moves the nearest atoms: 6 Bi by between 0.19 Å inwards and 0.19 Å outwards. By the cell's stress and the host's bulk modulus, each atom of La would shrink the crystal by 4.3 Å³, or 12% of a mean atom's volume. No moment was put on the solute."]}, "run_times": {"this_property": ["Choice of a supercell: 4 s on 16 vCPUs (AMD EPYC).", "r²SCAN+rVV10 single point, 3 runs (2 atoms, 3,125 k-points): 7 to 12 s each on 4 vCPUs (AMD EPYC), summing to 29 s.", "r²SCAN+rVV10 single point (50 atoms, 5×5×5 k-mesh): 2.2 min on 16 vCPUs (AMD EPYC).", "r²SCAN+rVV10 relaxation in a fixed cell, 2 runs (50 atoms, 3×3×3 k-mesh): 97 s (8 steps) and 2.0 min (5 steps) on 16 vCPUs (AMD EPYC).", "Together these used 97 vCPU-minutes.", "Its runs, timed or not, include those on the perfect crystal, but not any shared ones behind its elements' energies and its competing phases."]}}